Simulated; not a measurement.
{"formula": "Rb2U3O8(TeO3)2", "space_group": "P-1", "property": "Bader charges", "method": {"name": "r²SCAN, with Bader's analysis of the density", "program": "our DFT code", "known_error": "In our tests on over 100 crystals, our DFT code's and VASP's mean charges of an element differed by 0.01 e in the median, and by about 0.3 e at most, in perchlorates, where our DFT code's match a calculation with all the electrons."}, "notes": ["Sites are numbered by element in the order of the structure's list, and are given only where an element's atoms differ by 0.05 e or more.", "A Bader charge is not an oxidation state: in a salt it's usually smaller, and in an alloy it also counts how the atoms share the space.", "Our own script averages the atoms' charges, and gives any maximum of the density on a bond between two like atoms of a non-metal or metalloid to those atoms.", "The values leave out spin–orbit coupling.", "The remaining notes are on the crystal's structure and ground state.", "Where empty 5f levels set the gap, that in r²SCAN can be far narrower than a hybrid functional's, and we haven't tested it against measurement.", "With spin–orbit coupling a gap in r²SCAN is usually too narrow, so it needn't be nearer the real one than the gap without."], "structure": {"cell": {"a": 7.016, "b": 7.211, "c": 8.219, "alpha": 106.64, "beta": 101.5, "gamma": 98.88}, "sites": [["Rb", "2i", 0.2971, 0.6139, 0.1681], ["U", "1a", 0, 0, 0], ["U", "2i", 0.3971, 0.8287, 0.765], ["Te", "2i", 0.1594, 0.3197, 0.4814], ["O", "2i", 0.0354, 0.7928, 0.7356], ["O", "2i", 0.0374, 0.2162, 0.9277], ["O", "2i", 0.1948, 0.5859, 0.4888], ["O", "2i", 0.3193, 0.9903, 0.0261], ["O", "2i", 0.3613, 0.2605, 0.3714], ["O", "2i", 0.3821, 0.0316, 0.6783], ["O", "2i", 0.395, 0.6108, 0.8372]], "relaxed_in": "r²SCAN", "starting_structure": "a measured one from the Crystallography Open Database"}, "values": {"mean_charges_e": {"Rb": 0.9, "U": 3.05, "Te": 2.39, "O": -1.12}, "charges_of_unlike_sites_e": {"O1": -1.24, "O2": -1.0, "O3": -1.23, "O4": -1.17, "O5": -1.24, "O6": -0.97, "O7": -1.01}, "mean_basin_volumes_Å3": {"Rb": 26.5, "U": 14.5, "Te": 22.0, "O": 16.6}}, "ground_state": {"method": "r²SCAN", "program": "our DFT code", "energy_above_hull_meV_per_atom": 0, "magnetic_order": "none"}, "run_times": {"this_property": ["Our DFT code, r²SCAN single point with Bader charges (21 atoms, 120 k-points): 40 s on 16 vCPUs (AMD EPYC)."]}}